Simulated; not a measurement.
{"formula": "Fe3CoP2", "space_group": "Pmc2_1", "property": "relaxed structure and formation energy", "method": {"name": "r²SCAN", "program": "dft", "known_error": "On magnetic metals in our tests, it missed measured formation enthalpies by 0.08 eV per atom and volumes by 2% on average. Its competing phases and elements may have used any of our builds. Put on one zero, their energies agreed within 0.13 meV per atom in nine of ten, but about one magnetic run in fifty ended in another state."}, "notes": ["A learned potential took the relaxation's first steps, and DFT finished it. No distortion of lower symmetry was looked for, except any that an order of spins or orbitals brings, so the crystal may be unstable against one.", "The hull is built from a list of measured and predicted phases of these elements, in the same method. Most of those were relaxed by a learned potential and then loosely by DFT, which in a few left the potential's cell as it was.", "In our tests the cohesive energies of 22 transition metals missed by 0.4 eV per atom on average, and a compound carries its elements' errors in proportion.", "The states at the Fermi level are averaged over about 0.1 eV.", "A label such as Fe1 counts that element's sites, in the structure's order.", "r²SCAN puts the magnetic metals Cr, Fe and Co too low in energy beside many of their compounds, so one that has been made can seem unstable, most of all where that element is among its competing phases. In our tests, the formation energies of CoSb, Co₂P, Zr₂Co, HfCo₂, FeGe, FeSi and Cr₃Si lay about 0.1 to 0.2 eV per atom above measured ones, but those of Pt's alloys with Cr or Fe (CrPt₃, FePt, FePt₃ and Fe₃Pt) lay about as far below.", "r²SCAN can give a metal moments that are too large, or that the real one lacks, and can choose the wrong order."], "values": {"formation_energy_eV_per_atom": -0.303, "energy_above_hull_meV_per_atom": 75, "cohesive_energy_eV_per_atom": 4.55, "band_gap_eV": 0.0, "states_at_fermi_level_per_eV_per_atom": 0.18, "unenhanced_sommerfeld_coefficient_mJ_per_K2_per_mol_of_atoms": 0.43, "density_g_per_cm3": 7.3, "volume_Å3_per_atom": 10.94, "magnetic_order": "ferromagnetic", "kind_of_order_is_decided_in_this_method": true, "net_moment_μB_per_formula_unit": 5.08, "dimensions_of_bonding": 3, "is_polar": true, "nearest_neighbours_Å": {"Fe–P": 2.11, "Co–P": 2.3}, "neighbours": {"Fe1": "5 P (1 at 2.43, 2 at 2.47 and 2 at 2.53 Å), 6 Fe (2 at 2.66, 3 at 2.67 and 1 at 2.68 Å) and 2 Co at 2.73 Å", "Fe2": "4 P (1 at 2.11, 2 at 2.15 and 1 at 2.20 Å), 4 Fe (2 at 2.58, 1 at 2.67 and 1 at 2.68 Å) and 4 Co (2 at 2.66 and 2 at 2.69 Å) [FeP₄ tetrahedron, angles 101 to 115°]", "Fe3": "4 P (1 at 2.17, 2 at 2.19 and 1 at 2.24 Å), 6 Fe (2 at 2.58, 2 at 2.66 and 2 at 2.67 Å) and 2 Co at 2.65 and 2.72 Å [FeP₄ tetrahedron, angles 100 to 119°]", "Co": "5 P (1 at 2.30, 2 at 2.48 and 2 at 2.50 Å) and 8 Fe at 2.65 to 2.73 Å", "P1": "5 Fe at 2.11 to 2.43 Å and 4 Co (2 at 2.48 and 2 at 2.50 Å)", "P2": "8 Fe at 2.15 to 2.53 Å and 1 Co at 2.30 Å"}, "shortest_distances_of_other_pairs_Å": {"Co–Co": 3.17}, "lowest_mixture_of_other_formulas": [{"formula": "FeCoP", "space_group": "Pnma", "share_of_atoms": 0.5, "formation_energy_eV_per_atom": -0.432, "structure_is_from": "the Materials Project"}, {"formula": "Fe3P", "space_group": "I-4", "share_of_atoms": 0.333, "formation_energy_eV_per_atom": -0.264, "structure_is_from": "the Materials Project"}, {"formula": "FeP", "space_group": "Pnma", "share_of_atoms": 0.167, "formation_energy_eV_per_atom": -0.45, "structure_is_from": "the Materials Project"}], "energy_above_that_mixture_meV_per_atom": 75}, "structure": {"cell": {"a": 3.459, "b": 6.46, "c": 5.877}, "sites": [["Fe", "2a", 0, 0.085, 0], ["Fe", "2a", 0, 0.3149, 0.3784], ["Fe", "2b", 0.5, 0.1855, 0.6724], ["Co", "2b", 0.5, 0.4083, 0.0505], ["P", "2a", 0, 0.3816, 0.7448], ["P", "2b", 0.5, 0.1309, 0.2951]], "relaxed_in": "r²SCAN", "before_relaxation": {"source": "a guess, made by putting other elements into another crystal's structure, and relaxing or resizing it with learned potentials", "space_group": "Pmc2_1", "cell": {"a": 3.499, "b": 6.448, "c": 5.709}, "sites": [["Fe", "2a", 0, 0.0848, 0], ["Fe", "2a", 0, 0.3116, 0.3813], ["Fe", "2b", 0.5, 0.1858, 0.6764], ["Co", "2b", 0.5, 0.418, 0.0588], ["P", "2a", 0, 0.3781, 0.757], ["P", "2b", 0.5, 0.133, 0.293]]}}, "notes_on_the_results": {"notes": ["Through its 5 P, Fe1 shares edges with 10 Fe and 2 Co, and corners with 12 Fe (Fe–P–Fe 117 to 142°) and 4 Co. Through its 4 P, Fe2 shares edges with 4 Fe and 4 Co, and corners with 14 Fe (Fe–P–Fe 107 to 142°) and 2 Co. Through its 4 P, Fe3 shares edges with 6 Fe and 2 Co, and corners with 10 Fe (Fe–P–Fe 105 to 135°) and 6 Co. Through its 5 P, Co shares edges with 8 Fe and 4 Co, and corners with 12 Fe and 4 Co (Co–P–Co 141°).", "The formation energy is relative to ferromagnetic bcc Fe, ferromagnetic fcc Co (lower in r²SCAN than its usual form) and black P (measured enthalpies usually start from red P or else from white P, which lies higher).", "Another structure of this formula, one from our own calculations in space group Pmc2_1 too but with its atoms arranged differently, lies 72 meV per atom below the crystal. That structure has a formation energy of −0.375 eV per atom and 11.0 Å³ per atom, and is listed with 12 atoms in its primitive cell. On its own mesh of k-points, that structure's gap is zero in r²SCAN (a full calculation may find another magnetic order, and a gap that differs by about 1 eV).", "The relaxed crystal is itself among the listed phases, one built by analogy with a form of Fe₃NiP₂.", "It has no gap, as the valence and conduction bands overlap, by at least 0.32 eV."]}, "run_times": {"relaxation_and_ground_state": ["The learned potential PET-OMat, first guess at the structure, which DFT may not use (12 atoms): 8 s on 4 vCPUs (Intel Xeon).", "r²SCAN single point, 2 runs (12 atoms): 17 s (350 k-points, light settings) and 19 s (72 k-points, spin-polarised) on 4 vCPUs (AMD EPYC).", "r²SCAN single point, 49 runs (spin-polarised): from 13 s (12 atoms, 360 k-points, light settings) to 54 s (12 atoms, 350 k-points, light settings) on 16 vCPUs (AMD EPYC), summing to 24 min.", "r²SCAN relaxation, 4 runs (spin-polarised): from 34 s (12 atoms, 320 k-points, 7 steps) to 2.7 min (24 atoms, 160 k-points, 12 steps) on 16 vCPUs (AMD EPYC), summing to 4.5 min.", "r²SCAN single point (12 atoms, 320 k-points, spin-polarised, light settings): 3.5 min on 16 vCPUs (AMD EPYC).", "r²SCAN single point with band energies, 6 runs (12 atoms, 660 k-points, spin-polarised): from 27 s (bands at 17 k-points) to 70 s (bands at 445 k-points) on 16 vCPUs (AMD EPYC), summing to 4.5 min.", "Together these used 9.8 vCPU-hours."]}}